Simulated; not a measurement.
{"film": "amorphous Y₂O₃", "guest": "Ir", "method": "Plane-wave PAW DFT in our DFT code, at Γ, in fixed periodic cells with one added atom of the guest. Many starts were proposed by a learned potential, and r²SCAN found every structure here, with a cutoff of 330 eV, coarse grids and a held total spin. Energies are single points at those structures, with a free spin and the program's search for lower electronic states, in r²SCAN, r²SCAN+rVV10 and PBEsol at 570 eV, and in HSE06 and DD-PBE0 at 510 eV. (The cutoffs are smooth, and the program's warnings quote their upper ends, 10% higher.) Another method may prefer another site, spin or path than r²SCAN's. DD-PBE0 is PBE0 with 1/ε∞ of exact exchange, here 0.26. A full shell with a wide gap was tested for a magnetic state only in r²SCAN. There is no spin–orbit coupling, and no thermal or zero-point term. A cell's highest filled and lowest empty Kohn–Sham levels are given where they lie at the guest, shifted for its images, which can put them outside the gap.", "cells": "The film is modelled by 6 periodic cells, with no surface, which were chosen from 12 for a low energy and a wide gap. First the learned potential PET-MAD-S 1.6 quenched them from the melt at a median rate of about 600 K/ps, with springs to keep hot anions from pairing. r²SCAN, in an earlier build of our DFT code, then aged each by keeping whichever of over 100 local disturbances lowered it, and r²SCAN+rVV10 relaxed it to zero stress. This record uses 2 of them.", "check_against_measurements": "We found no measured energy of solution or charge level to check these against. Ten ions' bonds in silica, two silicate glasses and As₂Se₃ were a mean of 3.7% from those in X-ray absorption, and mostly too long, which missed our mark of 3%. The measured ions have compensating charges nearby, which these lack, and six are in a glass of another composition.", "known_errors": "Cells scatter by a median 0.14 eV, and in 10 trials another seed's first search moved the stablest energy by a mean of 0.15 eV (each about 6% of a typical one), and at worst by 0.65 eV. In cells four times as large, 9 energies at charge +1 moved by a mean of 0.02 eV (about 1%), 16 at +2 by 0.10 eV (2%), and 10 at higher charges by 0.25 eV (5%), and at worst by 0.53 eV. About a tenth of charged sites have a potential that is centred away from the guest, and can be further off. VASP's r²SCAN, at the same structures, differed from 21 energies of solution by a mean of 0.04 eV (1.5%). A search twice as hard found a site over 0.1 eV lower for 16 of 81 charges, and ended that much higher for 3. Real films have rarer and deeper sites, and other defects, than a few small cells do, and their density may differ.", "film_alone": {"atoms_in_a_cell": {"O": 63, "Y": 42}, "density_g_per_cm3": 5.17, "r²SCAN_permittivity_at_Γ_as_a_median_of_three_cells": {"static": 17.87, "optical": 3.85}, "gap_at_Γ_eV": {"r²SCAN": 4.31, "r²SCAN+rVV10": 4.23, "PBEsol": 3.71, "HSE06": 5.28, "DD-PBE0": 6.1}}, "definitions": "An energy of solution is that of moving one atom from its own crystal (fcc Ir, relaxed in each semilocal method on a dense mesh), or from the vacuum, to the lowest site found in a cell. Any electrons go to or from the middle of that method's gap. A real contact sets another Fermi level, and each eV higher adds the charge × 1 eV, so a negative energy needn't mean that the metal dissolves. A charge is the whole cell's, and needn't be the guest's oxidation state. Its images are corrected by Kumagai and Oba's scheme. Charges from −1 to +3 were tried. A learned potential relaxed over 100 starts in a cell, in its voids and its bonds, and at each charge r²SCAN relaxed the lowest few and some others. In cell 1 r²SCAN also started from low sites found there for Mg, In and Ga. In cell 2 r²SCAN also started from low sites found there for Rh and Ru. The guest replaces no atom, so a slow reaction with the film could end lower. A charge has values only if r²SCAN leaves no loose electron, hole or spin in the film in at least half of the cells, though the film's own bonds may take up or give a pair of electrons. A level under 0 or over the gap lies in a band. Two of the film's atoms count as bonded up to 0.33 Å over their covalent radii's sum, unless both are Si, Ge, B or P and they share two or more N, O or C neighbours. A bond is listed as broken or made only if their distance also changes by over 0.5 Å, and a metal's contacts with metals, Si or Ge aren't listed.", "stablest_charge_at_mid-gap": {"r²SCAN": "+1", "r²SCAN+rVV10": "+1", "PBEsol": "+1", "HSE06": "+1", "DD-PBE0": "+1"}, "its_mean_energy_of_solution_eV": {"from_its_crystal": {"r²SCAN": 1.63, "r²SCAN+rVV10": 1.52, "PBEsol": 1.68}, "from_the_free_atom": {"r²SCAN": -5.48, "r²SCAN+rVV10": -6.05, "PBEsol": -6.7, "HSE06": -5.17, "DD-PBE0": -5.2}}, "references'_moments_μB": {"the_free_atom": 3.0}, "mean_charge_levels_over_the_valence_edge_eV": {"r²SCAN": {"+3/+2": 1.29, "+2/+1": 1.78, "+1/−1": 2.86}, "r²SCAN+rVV10": {"+3/+2": 1.29, "+2/+1": 1.77, "+1/−1": 2.86}, "PBEsol": {"+3/+2": 1.18, "+2/+1": 1.48, "+1/−1": 2.53}, "HSE06": {"+3/+2": 2.02, "+2/+1": 2.52, "+1/−1": 3.66}, "DD-PBE0": {"+3/+2": 2.46, "+2/+1": 2.97, "+1/−1": 4.13}}, "methods_agree_on": {"the_stablest_charge": true, "the_sign_from_its_crystal": true, "the_sign_from_the_free_atom": true}, "by_charge": {"−1": {"mean_from_its_crystal_eV": {"r²SCAN": 3.05, "r²SCAN+rVV10": 3.01, "PBEsol": 3.02}, "mean_from_the_free_atom_eV": {"r²SCAN": -4.06, "r²SCAN+rVV10": -4.57, "PBEsol": -5.35, "HSE06": -3.13, "DD-PBE0": -3.05}, "r²SCAN_lowest_sites": {"cell 1": {"from_its_crystal_eV": 2.98, "charge_correction_in_that_eV": 0.18, "film's_bonds_changed": {"broken": {"Y–O": 6}, "made": {"Y–O": 8}}, "neighbours_Å": "O 2.02, O 2.07, Y 2.90, Y 3.07", "guest's_Bader_charge_e": -0.69, "cell's_moment_μB": 0, "highest_filled_level": {"over_the_film's_valence_edge_eV": 2.47, "share_on_the_guest": 0.67}, "atoms_within_3.6_Å_of_the_guest_xyz": "O 1.31 -1.02 -1.15; O -1.16 1.14 1.27; Y -0.93 2.71 -0.38; Y -0.75 -2.61 1.01; Y -2.87 -0.05 0.64; Y 2.96 -0.49 0.53; O 0.99 2.35 -1.68; Y -1.06 -1.42 -2.51; O 2.09 0.94 2.21; O -2.33 -2.09 -0.65; Y 2.10 0.52 -2.59; Y 0.16 2.07 2.73; O 0.43 -2.04 2.82"}, "cell 2": {"from_its_crystal_eV": 3.12, "charge_correction_in_that_eV": 0.14, "film's_bonds_changed": {"broken": {"Y–O": 5}, "made": {"Y–O": 5}}, "neighbours_Å": "O 2.07, O 2.12, Y 2.64, Y 2.88", "guest's_Bader_charge_e": -0.64, "cell's_moment_μB": 0, "highest_filled_level": {"over_the_film's_valence_edge_eV": 2.2, "share_on_the_guest": 0.65}, "atoms_within_3.6_Å_of_the_guest_xyz": "O -0.65 -1.78 0.82; O 1.01 1.67 -0.84; Y -2.00 1.57 0.68; O 2.32 -0.71 1.54; Y 0.82 -1.53 -2.30; Y -2.30 -1.62 -0.79; Y 2.89 0.70 -0.12; Y 0.51 -1.42 2.67; O 2.80 -1.39 -1.08; O -0.59 -3.07 -1.44; O -1.47 1.14 2.90; O 0.26 0.23 -3.45; O -1.41 3.20 -0.66; O 2.10 2.27 1.76"}}}, "0": {"mean_from_its_crystal_eV": {"r²SCAN": 2.67, "r²SCAN+rVV10": 2.61, "PBEsol": 2.78}, "mean_from_the_free_atom_eV": {"r²SCAN": -4.43, "r²SCAN+rVV10": -4.97, "PBEsol": -5.6, "HSE06": -3.82, "DD-PBE0": -3.8}, "r²SCAN_lowest_sites": {"cell 1": {"from_its_crystal_eV": 2.53, "film's_bonds_changed": {"broken": {"Y–O": 6}, "made": {"Y–O": 7}}, "neighbours_Å": "O 1.95, O 1.97, Y 2.99", "guest's_Bader_charge_e": -0.24, "cell's_moment_μB": 1.0, "guest's_Hirshfeld_moment_μB": 0.75, "highest_filled_level": {"over_the_film's_valence_edge_eV": 1.98, "share_on_the_guest": 0.62}, "lowest_empty_level": {"over_the_film's_valence_edge_eV": 2.82, "share_on_the_guest": 0.66}, "atoms_within_3.6_Å_of_the_guest_xyz": "O 1.21 -0.96 -1.20; O -1.15 1.09 1.17; Y -0.83 -2.70 0.98; Y -2.95 -0.05 0.57; Y -0.98 2.83 -0.48; Y 2.97 -0.46 0.49; O 0.94 2.32 -1.76; O 2.07 0.96 2.15; O -2.35 -2.06 -0.72; Y -1.15 -1.45 -2.62; Y 0.15 2.09 2.66; O 0.40 -2.03 2.72; Y 2.11 0.54 -2.69"}, "cell 2": {"from_its_crystal_eV": 2.82, "film's_bonds_changed": {"broken": {"Y–O": 5}, "made": {"Y–O": 5}}, "neighbours_Å": "O 1.94, O 2.03, Y 2.71, Y 2.94", "guest's_Bader_charge_e": -0.22, "cell's_moment_μB": 1.0, "guest's_Hirshfeld_moment_μB": 0.73, "highest_filled_level": {"over_the_film's_valence_edge_eV": 1.83, "share_on_the_guest": 0.6}, "lowest_empty_level": {"over_the_film's_valence_edge_eV": 2.61, "share_on_the_guest": 0.65}, "atoms_within_3.6_Å_of_the_guest_xyz": "O -0.67 -1.62 0.85; O 0.97 1.61 -0.77; Y -2.10 1.54 0.76; O 2.26 -0.79 1.59; Y 0.81 -1.66 -2.28; Y 2.89 0.61 -0.08; Y -2.39 -1.69 -0.77; Y 0.52 -1.52 2.80; O 2.76 -1.47 -1.03; O 0.22 0.13 -3.36; O -0.65 -3.11 -1.33; O -1.50 1.05 2.92; O -1.46 3.12 -0.59; O 2.06 2.18 1.82"}}}, "+1": {"mean_from_its_crystal_eV": {"r²SCAN": 1.63, "r²SCAN+rVV10": 1.52, "PBEsol": 1.68}, "mean_from_the_free_atom_eV": {"r²SCAN": -5.48, "r²SCAN+rVV10": -6.05, "PBEsol": -6.7, "HSE06": -5.17, "DD-PBE0": -5.2}, "r²SCAN_lowest_sites": {"cell 1": {"from_its_crystal_eV": 1.1, "charge_correction_in_that_eV": 0.01, "film's_bonds_changed": {"broken": {"Y–O": 19}, "made": {"Y–O": 20}}, "neighbours_Å": "O 2.01, O 2.07, O 2.12, O 2.13, Y 2.88, Y 3.04", "guest's_Bader_charge_e": 0.32, "cell's_moment_μB": 0, "highest_filled_level": {"over_the_film's_valence_edge_eV": 1.88, "share_on_the_guest": 0.61}, "atoms_within_3.6_Å_of_the_guest_xyz": "O -0.95 -1.70 0.52; O -1.87 0.87 -0.18; O 0.92 1.81 -0.59; O 1.83 -1.08 0.16; Y -0.79 1.88 -2.02; Y 2.23 0.21 -1.81; Y 0.43 -2.75 -0.82; Y -0.23 -0.11 3.03; Y -2.60 -1.02 -1.21; O 1.66 1.03 2.40; Y 0.94 2.90 1.40; O -1.18 2.06 2.56; O 1.40 -1.91 -2.57; O 0.66 0.74 -3.44"}, "cell 2": {"from_its_crystal_eV": 2.16, "charge_correction_in_that_eV": 0.03, "film's_bonds_changed": {"broken": {"Y–O": 4}, "made": {"Y–O": 5}}, "neighbours_Å": "O 2.02, O 2.10, O 2.11, O 2.17, Y 2.77", "guest's_Bader_charge_e": 0.33, "cell's_moment_μB": 0, "highest_filled_level": {"over_the_film's_valence_edge_eV": 1.45, "share_on_the_guest": 0.63}, "atoms_within_3.6_Å_of_the_guest_xyz": "O -1.41 0.20 1.44; O 1.58 0.42 1.32; O 1.64 -0.28 -1.30; O -1.62 -0.76 -1.23; Y 0.22 -2.01 -1.90; Y 0.05 2.00 2.18; Y -2.36 -1.83 0.68; Y 2.74 -1.36 0.34; Y -2.10 1.16 -2.31; O 1.32 -3.06 -0.35; Y 1.17 0.96 -3.02; O 1.15 3.14 0.67; Y 2.93 2.01 -0.14; O -0.99 -2.86 1.92"}}}, "+2": {"mean_from_its_crystal_eV": {"r²SCAN": 1.99, "r²SCAN+rVV10": 1.86, "PBEsol": 2.06}, "mean_from_the_free_atom_eV": {"r²SCAN": -5.11, "r²SCAN+rVV10": -5.71, "PBEsol": -6.32, "HSE06": -5.05, "DD-PBE0": -5.12}, "r²SCAN_lowest_sites": {"cell 1": {"from_its_crystal_eV": 1.32, "charge_correction_in_that_eV": 0.24, "film's_bonds_changed": {"broken": {"Y–O": 18}, "made": {"Y–O": 20}}, "neighbours_Å": "O 1.97, O 2.02, O 2.02, O 2.02, Y 3.05", "guest's_Bader_charge_e": 0.74, "cell's_moment_μB": 1.0, "guest's_Hirshfeld_moment_μB": 0.68, "highest_filled_level": {"over_the_film's_valence_edge_eV": 1.15, "share_on_the_guest": 0.58}, "lowest_empty_level": {"over_the_film's_valence_edge_eV": 2.07, "share_on_the_guest": 0.6}, "atoms_within_3.6_Å_of_the_guest_xyz": "O -0.94 -1.67 0.42; O 0.84 1.74 -0.58; O -1.83 0.82 -0.23; O 1.75 -1.01 0.11; Y -0.81 1.89 -2.12; Y 2.24 0.20 -1.92; Y 0.35 -2.82 -0.94; Y -0.23 -0.08 3.04; O 1.65 1.04 2.36; Y -2.67 -1.03 -1.33; Y 0.94 2.94 1.40; O -1.17 2.08 2.50; O 1.37 -1.90 -2.61"}, "cell 2": {"from_its_crystal_eV": 2.66, "charge_correction_in_that_eV": 0.26, "film's_bonds_changed": {"broken": {"Y–O": 4}, "made": {"Y–O": 5}}, "neighbours_Å": "O 1.93, O 2.01, O 2.07, O 2.11", "guest's_Bader_charge_e": 0.78, "cell's_moment_μB": 1.0, "guest's_Hirshfeld_moment_μB": 0.69, "highest_filled_level": {"over_the_film's_valence_edge_eV": 0.91, "share_on_the_guest": 0.59}, "lowest_empty_level": {"over_the_film's_valence_edge_eV": 1.75, "share_on_the_guest": 0.61}, "atoms_within_3.6_Å_of_the_guest_xyz": "O -1.34 0.16 1.38; O 1.50 -0.22 -1.32; O 1.59 0.44 1.25; O -1.51 -0.69 -1.30; Y 0.24 -2.02 -2.04; Y 0.07 2.05 2.11; Y -2.41 -1.85 0.52; Y 2.81 -1.32 0.24; O 1.33 -3.01 -0.46; O 1.16 3.15 0.55; Y -2.13 1.17 -2.47; O -1.01 -2.84 1.77; Y 1.19 0.98 -3.18"}}}, "+3": {"mean_from_its_crystal_eV": {"r²SCAN": 2.86, "r²SCAN+rVV10": 2.69, "PBEsol": 2.73}, "mean_from_the_free_atom_eV": {"r²SCAN": -4.24, "r²SCAN+rVV10": -4.88, "PBEsol": -5.64, "HSE06": -4.43, "DD-PBE0": -4.53}, "r²SCAN_lowest_sites": {"cell 1": {"from_its_crystal_eV": 2.29, "charge_correction_in_that_eV": 0.66, "film's_bonds_changed": {"broken": {"Y–O": 16}, "made": {"Y–O": 20}}, "neighbours_Å": "O 1.89, O 1.92, O 1.96, O 2.02, Y 3.10", "guest's_Bader_charge_e": 1.12, "cell's_moment_μB": 2.0, "guest's_Hirshfeld_moment_μB": 1.22, "highest_filled_level": {"over_the_film's_valence_edge_eV": 0.35, "share_on_the_guest": 0.54}, "lowest_empty_level": {"over_the_film's_valence_edge_eV": 1.35, "share_on_the_guest": 0.55}, "atoms_within_3.6_Å_of_the_guest_xyz": "O 1.68 -0.87 0.10; O -1.73 0.80 -0.27; O -0.96 -1.68 0.34; O 0.83 1.75 -0.59; Y -0.79 1.95 -2.16; Y 2.28 0.28 -1.99; O 1.66 1.07 2.35; Y -0.23 -0.03 3.09; Y 0.22 -2.95 -1.03; Y -2.72 -1.06 -1.41; Y 0.97 2.98 1.38; O -1.17 2.10 2.47; O 1.32 -1.87 -2.58"}, "cell 2": {"from_its_crystal_eV": 3.43, "charge_correction_in_that_eV": 0.6, "film's_bonds_changed": {"broken": {"Y–O": 14}, "made": {"Y–O": 12}}, "neighbours_Å": "O 2.07, O 2.08, O 2.09, O 2.10, O 2.13, O 2.13", "guest's_Bader_charge_e": 1.27, "cell's_moment_μB": 0, "highest_filled_level": {"over_the_film's_valence_edge_eV": 0.51, "share_on_the_guest": 0.53}, "lowest_empty_level": {"over_the_film's_valence_edge_eV": 3.54, "share_on_the_guest": 0.33}, "atoms_within_3.6_Å_of_the_guest_xyz": "O -0.99 -0.37 1.79; O -0.60 -1.81 -0.84; O -1.53 0.65 -1.27; O 0.62 1.82 0.84; O 1.27 0.34 -1.68; O 1.64 -0.72 1.15; Y -0.48 -0.65 -2.82; Y 0.54 -2.79 0.82; Y -0.92 2.75 -0.68; Y 2.77 1.18 -0.03; Y 0.93 0.69 2.83"}}}}, "doubts": ["Some of these results are doubtful; see the notes after them."], "notes_on_the_results": {"doubts": ["At charge +1 in cell 1, the film ends 0.13 eV lower in r²SCAN once the guest is taken out again, and that gain isn't counted.", "At charge +2 in cell 1, the film ends 0.13 eV lower in r²SCAN once the guest is taken out again, and that gain isn't counted.", "At charge +3 in cell 1, the film ends 0.13 eV lower in r²SCAN once the guest is taken out again, and that gain isn't counted."]}, "run_times": ["the guest's starting places, by geometry alone, 2 runs: 10 s each on 4 vCPUs (Intel Xeon).", "relaxations with a learned potential, and not DFT, 20 runs (106 atoms): 6 to 24 s each on one shared H100.", "relaxations at each charge, in r²SCAN at the searches' cutoff, in our DFT code, 2 runs (106 atoms): 205 to 272 s each on one H100.", "relaxations at each charge, in r²SCAN at the searches' cutoff, in our DFT code, 11 runs (106 atoms): 507 to 1,764 s each on 4 vCPUs (AMD EPYC, AMD EPYC 9755).", "single points in r²SCAN, then r²SCAN+rVV10, then PBEsol, with the search for lower states, in our DFT code, 12 runs (105 to 106 atoms): 119 to 500 s each on 8 vCPUs (AMD EPYC, AMD EPYC 9755, Intel Xeon 6975P-C, Intel Xeon Platinum 8488C).", "single points in HSE06, then DD-PBE0, with the search for lower states, in our DFT code, 2 runs (105 atoms): 14 to 20 s each on one H200.", "relaxations of the film with the guest taken out, in r²SCAN at the searches' cutoff, in our DFT code, 3 runs (105 atoms): 180 to 620 s each on 4 vCPUs (AMD EPYC 9755).", "single points in r²SCAN, with the search for lower states, in our DFT code, 3 runs (105 atoms): 97 to 382 s each on 8 vCPUs (AMD EPYC 9755).", "single points in HSE06, then DD-PBE0, with the search for lower states, in our DFT code, 10 runs (106 atoms): 33 to 48 s each on one H100.", "the free atom in r²SCAN, in our DFT code (1 atoms): 272 s on 8 vCPUs (AMD EPYC).", "the free atom in r²SCAN+rVV10, in our DFT code (1 atoms): 353 s on 8 vCPUs (AMD EPYC).", "the free atom in PBEsol, in our DFT code (1 atoms): 389 s on 8 vCPUs (AMD EPYC).", "the free atom in HSE06, in our DFT code (1 atoms): 138 s on 8 vCPUs (AMD EPYC).", "the free atom in DD-PBE0, in our DFT code (1 atoms): 60 s on 8 vCPUs (AMD EPYC).", "the guest's own crystal, relaxed in r²SCAN, in our DFT code (1 atoms): 13 s on 8 vCPUs (AMD EPYC).", "the guest's own crystal, relaxed in r²SCAN+rVV10, in our DFT code (1 atoms): 15 s on 8 vCPUs (AMD EPYC).", "the guest's own crystal, relaxed in PBEsol, in our DFT code (1 atoms): 10 s on 8 vCPUs (AMD EPYC)."]}